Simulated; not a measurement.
{"property": "XPS core-level shifts at a defect", "host": "4H-SiC", "formula": "SiC", "space_group": "P6_3mc", "defect": "an interstitial H", "symbol": "H_i(+1)", "charge": 1, "series": ["Core-level shifts of the host's atoms around an interstitial guest in 4H-SiC"], "method": "Every value is calculated by DFT, and not measured, in the plane-wave PAW program VASP 6.6.1. The cell has 160 sites, on a lattice from r²SCAN in our DFT code, with one mean-value k-point, a cutoff of 410 eV and the PAW files C, H and Si_GW. The start is the lowest state of this charge in an earlier search of many sites, shapes and spins, in r²SCAN and HSE06. Its relaxation is in the meta-GGA r²SCAN, as a closed shell. That state's bonds, charges and core levels are used to choose at most three atoms, within 5.5 Å of the defect. On that structure, r²SCAN, the screened hybrid HSE06 and the GGA PBEsol give each one's binding energy as the difference of two total energies (ΔSCF), without and with a whole core hole. Its electron leaves the cell, the valence electrons relax, and the atoms and the other core electrons are held. The hole has no spin, and there is no spin–orbit coupling. Such an energy holds a constant of the PAW file, so only its shift is given, from a reference in the same supercell. Our own code aligns each cell with the perfect one by its far atoms' core levels, and takes out the potential of a charged defect's images, as Kumagai and Oba's point charges (Phys. Rev. B 89, 195205) in the crystal's calculated static permittivity. Bader charges are from critic2, with the smooth valence density summed in the whole density's basins, so they can differ from all-electron ones. The warm-ups start from neutral atoms' density, which in a charged cell draws a harmless warning from VASP's mixer (BRMIX).", "definitions": "A positive shift is to a higher binding energy. It's that between two peaks of one sample, with one Fermi level, in the limit of few defects. A defect that moves the Fermi level also moves all the peaks together, which isn't counted. A charged defect's own potential is counted, with no screening by free carriers or by a nearby defect of the other sign. The initial-state part is from the Kohn–Sham core level in the ground state, and the screening part is the rest, which is negative where the electrons screen the hole better than at the reference. The final state is the one that an SCF with a closed shell reached, and there are no satellites, widths or intensities. Few atoms lie beside a dilute defect, so a shift doesn't show that its peak could be seen. A small v is a vacancy.", "lab_check": "This method missed its lab check, whose mark was a mean miss of 25%. On 36 shifts of a host's atom with one or two known bonds changed, r²SCAN's mean miss was 0.63 eV, or 56% of the measured shifts' mean size (59% in HSE06 and 52% in PBEsol). Of the 34 that were measured at 0.3 eV or more, it gave 33 the right sign and 1 almost no shift, but it gave the smaller shift of Si–H in silicon the wrong sign. All are lines of O, C, Si, Ge or As, so no metal's line was checked, and none was measured at a lone defect in a bulk crystal. They are of the same bond at a surface, at an interface or in a film, where its strain, screening and charge differ. Our shift was too large in 13 of the 14 where our defect was charged (mostly O–H), and too small in 15 of the 22 where it was neutral. On 6 shifts between two forms of a guest, mostly in heavily doped or implanted samples, r²SCAN's mean miss was 2.55 eV (89%), with every sign right. Most of that miss is from two shifts in SiO₂ between forms of opposite charge, which it made about 2.5 times too large.", "known_error": "In our tests in r²SCAN, a cell about twice as large moved 35 shifts at 16 charged defects by a mean 0.02 eV (1.5% of their mean size) and at most 0.08, and 12 shifts at 6 neutral ones by a mean 0.04 eV (6%) and at most 0.15, at a deep defect in silicon. A cutoff of 600 eV with harder PAW files for the light elements moved 20 shifts by a mean 0.01 eV (0.7%). Like atoms' core levels in the perfect cells differ by up to 0.04 eV, and mostly by under 0.01, so a shift of under 0.1 eV means little. Searching 61 defects again, with three times the random moves, found a lower state at 7 of their 183 stable charges (4%).", "notes": ["H has no core level.", "In our tests on a few gas molecules, the frozen core of this PAW file for Si made Si 2p shifts about 10% larger than all-electron ΔSCF's in PySCF with bonds to F or Cl, and about 20% with bonds to O."], "lines": [{"line": "C 1s", "atom": "C2", "which": "a C that is bonded to H, and is on or near a site of its own, 1.1 Å from the nearest part of the defect", "neighbours_in_r²SCAN": "1 H at 1.11 Å and 4 Si at 1.94 to 2.01 Å", "Bader_charge_in_r²SCAN_e": -2.26, "against": "the line of C on the same kind of site in the perfect crystal", "shift_eV": {"r²SCAN": 1.63, "HSE06": 1.61, "PBEsol": 1.52}, "shift_from_the_mean_line_of_all_its_sites_eV": {"r²SCAN": 1.61, "HSE06": 1.59, "PBEsol": 1.5}, "agreement_between_methods": "The three methods agree on the sign. They span 0.11 eV, or 7% of their mean size.", "parts_in_r²SCAN_eV": {"initial_state": 1.63, "screening": 0.0}, "alignment_and_images_included_in_r²SCAN_eV": 0.35, "reference_sites_in_r²SCAN": [{"is_this_atom's": true, "share": 0.5, "neighbours": "4 Si at 1.88 to 1.90 Å", "Bader_charge_e": -2.73, "shift_from_the_mean_eV": -0.03}, {"share": 0.5, "neighbours": "4 Si at 1.89 Å", "Bader_charge_e": -2.73, "shift_from_the_mean_eV": 0.03}]}, {"line": "Si 2p", "atom": "Si13", "which": "of the Si at and around the defect, the one with the largest initial-state shift, which is on or near a site of its own, 3.0 Å from the nearest part of the defect", "neighbours_in_r²SCAN": "4 C at 1.86 to 1.96 Å", "Bader_charge_in_r²SCAN_e": 2.74, "against": "the line of Si on the same kind of site in the perfect crystal", "shift_eV": {"r²SCAN": 1.01, "HSE06": 1.04, "PBEsol": 0.95}, "shift_from_the_mean_line_of_all_its_sites_eV": {"r²SCAN": 1.0, "HSE06": 1.02, "PBEsol": 0.93}, "agreement_between_methods": "The three methods agree on the sign. They span 0.09 eV, or 9% of their mean size.", "parts_in_r²SCAN_eV": {"initial_state": 1.01, "screening": 0.0}, "alignment_and_images_included_in_r²SCAN_eV": 0.33, "reference_sites_in_r²SCAN": [{"is_this_atom's": true, "share": 0.5, "neighbours": "4 C at 1.88 to 1.89 Å", "Bader_charge_e": 2.74, "shift_from_the_mean_eV": -0.02}, {"share": 0.5, "neighbours": "4 C at 1.89 to 1.90 Å", "Bader_charge_e": 2.73, "shift_from_the_mean_eV": 0.02}]}], "structure_in_r²SCAN": {"shape": "One H lies between the sites, with 1 C at 1.11 Å.", "largest_force_eV_per_Å": 0.02, "triplet_above_the_closed_shell_at_this_structure_and_k_point_eV": 3.01, "nearest_and_most_shifted_atoms": {"columns": "atom, x, y and z (Å from the defect's middle), Bader charge (e), and initial-state shift (eV; C 1s and Si 2p) from its own site in the perfect crystal, or for one of the defect's own atoms from its reference", "rows": ["H1 0.000 0.000 0.000 +0.11 –", "C2 -0.037 -1.106 0.100 -2.26 +1.63", "Si3 1.639 -0.254 0.822 +2.72 +0.93", "Si4 -1.693 -0.253 0.815 +2.73 +0.87", "C5 1.514 1.500 0.153 -2.72 +0.59", "Si6 -0.033 -1.175 -1.834 +2.73 +0.56", "C7 -1.578 1.504 0.152 -2.72 +0.57", "Si8 -0.030 2.409 0.783 +2.73 +0.45", "Si9 1.515 1.513 -1.757 +2.72 +0.39", "Si10 -1.576 1.514 -1.757 +2.72 +0.39", "C11 1.512 -0.268 -2.385 -2.73 +0.42", "C12 -1.573 -0.267 -2.387 -2.73 +0.41", "Si13 -0.027 -2.942 0.794 +2.74 +1.01", "C14 1.517 -0.267 2.672 -2.73 +0.51", "C15 -1.577 -0.266 2.669 -2.73 +0.50", "C16 3.081 -1.165 0.141 -2.73 +0.48"]}, "primitive_cell_Å": ["3.0779 0.0000 0.0000", "-1.5390 2.6655 0.0000", "0.0000 0.0000 10.0772"], "supercell_matrix": [[0, 4, 0], [2, -1, -1], [-5, -2, 0]], "nearest_image_Å": 12.3}, "run_times": ["r²SCAN relaxation in VASP, with core levels and a triplet's single point (161 atoms): 433 s on 16 vCPUs (AMD EPYC).", "r²SCAN relaxation of the perfect cell in VASP, with core levels and Bader charges (160 atoms): 369 s on 16 vCPUs (AMD EPYC).", "r²SCAN single point in VASP, and its Bader charges in critic2, 2 runs (160 to 161 atoms): 228 to 252 s each on 16 vCPUs (AMD EPYC).", "r²SCAN single points without a core hole and with each, in VASP, from a semilocal warm-up, 3 runs (160 to 161 atoms): 379 to 752 s each on 16 vCPUs (AMD EPYC).", "HSE06 single point without a core hole, in VASP, from a semilocal warm-up, 2 runs (160 to 161 atoms): 583 to 651 s each on 16 vCPUs (AMD EPYC).", "HSE06 single point with a core hole, in VASP, from a semilocal warm-up, 6 runs (160 to 161 atoms): 397 to 755 s each on 16 vCPUs (AMD EPYC, Intel Xeon).", "PBEsol single points without a core hole and with each, in VASP, from a semilocal warm-up, 3 runs (160 to 161 atoms): 191 to 249 s each on 16 vCPUs (AMD EPYC).", "PBEsol single point without a core hole, in VASP, from a semilocal warm-up (160 atoms): 72 s on 16 vCPUs (AMD EPYC)."]}